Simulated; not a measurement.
{"formula": "CsLaGeI6", "space_group": "P312", "property": "orbital make-up of the electronic states", "method": {"name": "r²SCAN+rVV10, with Löwdin's projections of the states", "program": "our DFT code", "known_error": "In our tests on 61 crystals, our DFT code and VASP agreed within 0.05 eV on a centre and 1 point on a share nine times in ten, but another choice of orbitals often changes a share by 10 to 60% of itself, and typically moves a centre by 0.1 eV, or by 0.3 for an early metal's d and 0.7 for a metal's p."}, "notes": ["Our DFT code projects the states on free atoms' orbitals, made orthogonal by Löwdin's method, and our own script averages over energy, so counts and shares are approximate.", "A shell's centre is the mean energy of the middle 80% of its filled states, over all its element's atoms, and its marks are the means around their 10% and 90% points. Its count includes its share of the bonds, so a formally empty shell has one too.", "Energies are from the valence-band top, and states are counted down to −12 eV, or −17 for Cs 5p, La 5d, Ge 4s, Ge 4p and I 5p. A shell may have gaps between its marks, so its centre is a mean and needn't be a level. Weight in a distant band can pull a mark far out, and the centre too.", "The shares of the highest filled and the lowest empty state are means over any states that are degenerate with them. Those within 0.3 eV can differ, since a flatter band nearby can outweigh that state.", "The rest of the states lies in shells that aren't named, such as most elements' outer s, or in no orbital, as between the atoms. Most metals' empty p shells aren't projected on, so their neighbours' counts and shares take in part of that weight.", "The empty d shell of Cs isn't projected on, so the other atoms' shares take in part of that weight.", "The d shell of La is wide enough to take in part of the neighbours' states, so its weight in the filled states can be too high.", "The f shell of La is empty in the free atom, so its count is mixed in from other states, and its weight in the filled states depends much on the projection.", "r²SCAN puts the empty f levels of La too low, so their share of the lowest empty states can be too high.", "These states are calculated without spin–orbit coupling, which would split Cs 5p and I 5p.", "The remaining notes are on the crystal's structure and ground state.", "The gap of a halide in r²SCAN+rVV10 is typically 25 to 35% too narrow, by our tests.", "With spin–orbit coupling a gap in r²SCAN+rVV10 is usually too narrow, so it needn't be nearer the real one than the gap without."], "values": {"filled_shells": {"Cs 5p": {"electrons_per_atom": 6.0, "centre_eV": -7.45, "lower_mark_eV": -7.5, "upper_mark_eV": -7.3}, "La 5d": {"electrons_per_atom": 1.7, "centre_eV": null, "lower_mark_eV": null, "upper_mark_eV": -0.9}, "La 4f": {"electrons_per_atom": 0.2, "centre_eV": -0.92, "lower_mark_eV": -3.0, "upper_mark_eV": -0.3}, "Ge 4s": {"electrons_per_atom": 2.0, "centre_eV": -6.1, "lower_mark_eV": -9.2, "upper_mark_eV": -0.1}, "Ge 4p": {"electrons_per_atom": 1.8, "centre_eV": null, "lower_mark_eV": null, "upper_mark_eV": -1.9}, "I 5p": {"electrons_per_atom": 5.3, "centre_eV": -1.37, "lower_mark_eV": -2.7, "upper_mark_eV": -0.6}}, "shares_within_0.3_eV_of_the_valence_band_top_percent": {"I 5p": 76, "Ge 4s": 18, "La 5d": 3, "La 4f": 1, "the rest": 1}, "shares_within_0.3_eV_of_the_conduction_band_bottom_percent": {"La 4f": 84, "Ge 4p": 7, "La 5d": 5, "I 5p": 2, "the rest": 2}, "shares_of_the_highest_filled_state_percent": {"I 5p": 78, "Ge 4s": 18, "La 4f": 2, "La 5d": 1, "the rest": 1}, "shares_of_the_lowest_empty_state_percent": {"Ge 4p": 38, "La 4f": 27, "La 5d": 19, "I 5p": 7, "the rest": 9}}, "structure": {"cell": {"a": 8.039, "c": 7.888}, "sites": [["Cs", "1a", 0, 0, 0], ["La", "1d", "1/3", "2/3", 0.5], ["Ge", "1f", "2/3", "1/3", 0.5], ["I", "6l", 0.3902, 0.0155, 0.7286]], "relaxed_in": "r²SCAN+rVV10", "starting_structure": "a calculated one from the Alexandria database"}, "ground_state": {"method": "r²SCAN+rVV10", "program": "our DFT code", "energy_above_hull_meV_per_atom": 74, "magnetic_order": "none"}, "notes_on_the_results": {"notes": ["Part of La 5d lies far down, among the s bands, which pull its lower mark down to −9.9 eV, and can pull its centre too, which comes out at −2.39 eV, so neither is given as a value.", "Part of Ge 4p lies far down, among the s bands, which pull its lower mark down to −10.6 eV, and can pull its centre too, which comes out at −3.35 eV, so neither is given as a value.", "The highest energy at which Cs 5p holds most of the states is −7.40 eV, and the next band begins 0.25 eV above that."]}, "run_times": {"this_property": ["Our DFT code, r²SCAN+rVV10 single point with density of states (9 atoms, 4×4×4 k-mesh, 448-point k-mesh for the density of states): 72 s on 16 vCPUs (Intel Xeon)."]}}